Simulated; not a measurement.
{"formula": "Pb2ZrTiO6", "space_group": "R3m", "property": "a dopant's or impurity's charge states, levels and formation energy", "of": {"defect": "Pd on Pb's site", "site": ["Pb", "3a", 0, 0, 0.4975]}, "series": ["Guests on Pb's site in Pb2ZrTiO6 (R3m)", "Pd on Pb's site in different crystals"], "results": {"r²SCAN": {"method": {"name": "r²SCAN supercell at one k-point, searched from several starting structures in PBEsol, corrected for its size, and set against HSE06's band edges, with the energies of the states that are stable or nearly so from a larger supercell of 130 atoms", "program": "VASP 6.6.1 for the supercells and the alignment of the band edges, and our DFT code for the host's permittivities, gap in HSE06 and competing phases, with our own scripts for the search, the relaxations and the size correction", "known_error": "As it's run here, against 33 measured levels of 4d and 5d metals on a site (21 in Si or Ge), this method was 0.18 eV off on average, or 14% of the gap (35% at worst), and mostly too high, where guessing mid-gap is 26% off. Any that it didn't find in the gap (5) count as at its edge. That passed our mark. The tests of the method as it's run here weren't blind: the calculation, and our rules for which values count, were refined after results on those cases had been seen, though nothing was fitted to them. Localised holes have come out as much as 0.8 eV too deep, which for Zn in Ga₂O₃ was 108% of the measured depth. Formation energies were checked only for 8 interstitial 3d metals in Si, and were 0.43 eV (16%) from measured ones on average, and mostly too low.", "formation_energies": "They are VASP's, all lowered by 0.06 eV, which is our DFT code's difference from it on single points at a charge of 0, each with its own elements. That is because VASP's PAW files here are lighter."}, "values": {"host_band_gap_in_HSE06_eV": 3.88, "stable_charges": [1, 0, -1, -2], "further_charges_may_be_stable": true, "transition_levels": [{"charges": "+1/0", "rests_on": "the carrier's orbital in the distorted cell without it, which avoids self-interaction", "above_valence_band_eV": 0.79, "below_conduction_band_eV": 3.09, "kind": "hole localised at the defect"}, {"charges": "0/-1", "above_valence_band_eV": 2.4, "below_conduction_band_eV": 1.48}, {"charges": "-1/-2", "above_valence_band_eV": 2.56, "below_conduction_band_eV": 1.31}], "formation_energy_with_fermi_level_at_valence_band_top_eV": {"+1": 0.35, "0": 1.13, "-1": 3.53, "-2": 6.09}, "formation_energy_with_fermi_level_in_mid_gap_eV": 1.13, "growth_for_these_energies": {"favours_the_defect": "most", "chemical_potentials_from_elements_at_0_K_eV": {"Pd": 0.0, "Pb": -1.25}, "in_equilibrium_with": ["the phases into which the crystal would decompose, in its place", "solid PbPdO₂ from the Materials Project", "solid PbO from the Materials Project"]}, "unpaired_electrons": {"+1": 1, "0": 0, "-1": 1, "-2": 0}, "capture_of_a_carrier": {"charge_before": -1, "captures": "hole", "zero_phonon_line_eV": 2.4, "relaxation_energy_eV": 1.22, "mean_phonon_energy_meV": 49, "huang_rhys_factor": null, "classical_barrier_to_nonradiative_capture_eV": 0.28, "emission_peak_if_radiative_eV": 1.18, "emission_width_at_300_K_eV": 0.67}}, "bader_charges": {"method": "Bader's partition of r²SCAN's density in our DFT code, on VASP's structures and spins, in units of e. They are usually much smaller than formal charges.", "by_the_cell's_charge": {"0": {"guest": 0.8, "atom_that_it_replaces": 1.4, "nearest_neighbours": [{"element": "O", "count": 4, "mean_charge": -1.21, "in_the_perfect_crystal": -1.3}]}, "−1": {"guest": 0.49, "atom_that_it_replaces": 1.4, "nearest_neighbours": [{"element": "O", "count": 4, "mean_charge": -1.26, "in_the_perfect_crystal": -1.3}]}, "−2": {"guest": 0.11, "atom_that_it_replaces": 1.4, "nearest_neighbours": [{"element": "O", "count": 3, "mean_charge": -1.25, "in_the_perfect_crystal": -1.29}]}}}, "second_code": {"method": "Our DFT code repeated the stable states in r²SCAN as single points on VASP's structures and spins, with its own PAW files and its own energies of the elements. It then searched each for a lower electronic state, with the spin free and the atoms held. The structures, the band edges, any change in a larger supercell and any hydrogen-like estimate are taken from the first calculation, so those aren't checked. For a localised carrier only the closed shell at its structure was repeated, since its energy is taken from that.", "levels_above_valence_band": {"(+1/0)": {"VASP_eV": 0.79, "dft_eV": 0.78, "difference_as_percent_of_the_gap": -0.2}, "(0/−1)": {"VASP_eV": 2.4, "dft_eV": 2.4, "difference_as_percent_of_the_gap": 0.0}, "(−1/−2)": {"VASP_eV": 2.56, "dft_eV": 2.6, "difference_as_percent_of_the_gap": 0.8}}, "formation_energy_from_the_elements_in_mid_gap": {"VASP_eV": 2.44, "dft_eV": 2.38, "difference_as_percent": -2.4}, "search_by_charge": {"0": "It found no state more than 0.05 eV lower.", "−1": "It found no state more than 0.05 eV lower.", "−2": "It found no state more than 0.05 eV lower."}}, "g0w0": {"method": "Our DFT code ran G₀W₀ from r²SCAN, without spin–orbit coupling, on the host's own cell, with a k-mesh of 4×4×4, and on the defect's closed shells, with the supercell's 60 sites and one k-point. A closed shell's quasiparticle gives the level with the atoms held, and our own code corrects that for the cell's size, taking its charge as a point. VASP's energy of the relaxation that follows is added where an electron leaves, and subtracted where one arrives. A level that takes several electrons at once is the mean of its steps. These levels weren't converged in the cell's size or checked against measurements, and a d or f level can depend strongly on the functional from which G₀W₀ starts.", "host's_gap_eV": 4.11, "levels": {"(0/−1)": {"r²SCAN's_level_as_percent_of_HSE06's_gap": 62, "G₀W₀'s_level_above_its_valence_band_eV": 2.58, "as_percent_of_its_gap": 63, "steps": [{"from_charge": 0, "to_charge": -1, "G₀W₀'s_level_with_the_atoms_held_eV": 3.7, "r²SCAN's_relaxation_energy_eV": 1.11, "change_in_a_larger_supercell_eV": -0.01}]}, "(−1/−2)": {"r²SCAN's_level_as_percent_of_HSE06's_gap": 66, "G₀W₀'s_level_above_its_valence_band_eV": 2.73, "as_percent_of_its_gap": 66, "steps": [{"from_charge": -2, "to_charge": -1, "G₀W₀'s_level_with_the_atoms_held_eV": 1.59, "r²SCAN's_relaxation_energy_eV": 1.1, "change_in_a_larger_supercell_eV": 0.03}]}}}}, "HSE06": {"method": {"name": "HSE06 supercell at one k-point, with the atoms relaxed from where r²SCAN left them after a search in PBEsol, and also from where the other hybrid did, and corrected for its size, with r²SCAN's changes of energy in a larger supercell of 130 atoms", "program": "Our DFT code, after the semilocal runs in VASP 6.6.1, with our own scripts for the search, the relaxations and the size correction", "known_error": "As it's run here, against 33 measured levels of 4d and 5d metals on a site (21 in Si or Ge), this method was 0.12 eV off on average, or 10% of the gap (32% at worst), and mostly too high, where guessing mid-gap is 26% off. Any that it didn't find in the gap (6) count as at its edge. That passed our mark. The tests of the method as it's run here weren't blind: the calculation, and our rules for which values count, were refined after results on those cases had been seen, though nothing was fitted to them. It usually binds a localised hole less deeply than the study in r²SCAN does."}, "values": {"host_band_gap_eV": 3.92, "stable_charges": [2, 1, 0, -1, -2], "transition_levels": [{"charges": "+2/+1", "above_valence_band_eV": 0.54, "below_conduction_band_eV": 3.38}, {"charges": "+1/0", "above_valence_band_eV": 0.58, "below_conduction_band_eV": 3.34}, {"charges": "0/-1", "above_valence_band_eV": 2.39, "below_conduction_band_eV": 1.53}, {"charges": "-1/-2", "above_valence_band_eV": 2.85, "below_conduction_band_eV": 1.07}], "capture_of_a_carrier": {"charge_before": -1, "captures": "hole", "zero_phonon_line_eV": 2.39, "relaxation_energy_eV": 1.4, "mean_phonon_energy_meV": 52, "huang_rhys_factor": null, "classical_barrier_to_nonradiative_capture_eV": 0.17, "emission_peak_if_radiative_eV": 0.99, "emission_width_at_300_K_eV": 0.73}}}, "DD-RSH-CAM": {"method": {"name": "DD-RSH-CAM supercell at one k-point, with the atoms relaxed from where r²SCAN left them after a search in PBEsol, and also from where the other hybrid did, and corrected for its size, with r²SCAN's changes of energy in a larger supercell of 130 atoms", "program": "Our DFT code, after the semilocal runs in VASP 6.6.1, with our own scripts for the search, the relaxations and the size correction", "known_error": "As it's run here, against 31 measured levels of 4d and 5d metals on a site (21 in Si or Ge), this method was 0.17 eV off on average, or 13% of the gap (32% at worst), and mostly too high, where guessing mid-gap is 25% off. Any that it didn't find in the gap (6) count as at its edge. That passed our mark. It gave no value for 2 more. The tests of the method as it's run here weren't blind: the calculation, and our rules for which values count, were refined after results on those cases had been seen, though nothing was fitted to them. Localised holes have come out over 1 eV too deep, which for Li in MgO is over 150% of the measured depth."}, "values": {"host_band_gap_eV": 4.42, "stable_charges": [2, 1, 0, -1, -2], "transition_levels": [{"charges": "+2/+1", "above_valence_band_eV": 0.78, "below_conduction_band_eV": 3.64}, {"charges": "+1/0", "above_valence_band_eV": 0.85, "below_conduction_band_eV": 3.57}, {"charges": "0/-1", "above_valence_band_eV": 2.55, "below_conduction_band_eV": 1.86}, {"charges": "-1/-2", "above_valence_band_eV": 3.42, "below_conduction_band_eV": 1.0}], "capture_of_a_carrier": {"charge_before": -1, "captures": "hole", "zero_phonon_line_eV": 2.55, "relaxation_energy_eV": 1.54, "mean_phonon_energy_meV": 53, "huang_rhys_factor": null, "classical_barrier_to_nonradiative_capture_eV": 0.17, "emission_peak_if_radiative_eV": 1.02, "emission_width_at_300_K_eV": 0.76}}}}, "agreement": "The functionals r²SCAN, HSE06 and DD-RSH-CAM agree that this defect can turn positive (a donor level) or negative (an acceptor level), but not on its charges: in r²SCAN it is stable at a charge of +1, 0, −1 and −2; in HSE06 and DD-RSH-CAM at +2, +1, 0, −1 and −2. A level counts here however deep it is, and needn't dope the crystal. In r²SCAN a state at a disputed charge isn't counted, so that difference may not be real. Further charges may be stable in r²SCAN. Of the levels that can be compared, (−1/−2) differs most: r²SCAN, HSE06 and DD-RSH-CAM put it 66%, 73% and 77% of the way up their gaps, and differ by 11% of the gap. These results aren't independent: the hybrids start from r²SCAN's structures and spins, or from each other's, and try no other charge, and r²SCAN takes HSE06's band edges.", "formation_energy_from_the_elements_in_mid_gap": {"about": "The guest comes from its element at 0 K, and any atom that it replaces returns to its own, so no compound limits their chemical potentials. The Fermi level is in the middle of HSE06's gap, and each method has its own lowest charge there. The elements have r²SCAN's structures and magnetic orders in each method, but for weak moments and moves worth under 0.05 eV, and any change that r²SCAN found in a larger supercell is added in each. Unless it's noted otherwise, the r²SCAN and rev-vdW-DF2 values are VASP's, shifted by our DFT code's difference from it on single points in r²SCAN. The HSE06 value comes from the same code and supercells as its levels, with no dispersion forces. The rev-vdW-DF2 value comes from single points in VASP on r²SCAN's structures and spins, at each charge within 0.5 eV of the lowest in r²SCAN. HSE06's and rev-vdW-DF2's formation energies haven't been checked against measurements. HSE06's value rests on elemental Pd, and a hybrid is poorly suited to a metal with partly filled d bands.", "r²SCAN": {"program": "VASP, shifted towards our DFT code", "charge": 0, "energy_eV": 2.38}, "HSE06": {"program": "our DFT code", "charge": 0, "energy_eV": 1.75, "by_charge_with_fermi_level_at_valence_band_top_eV": {"+2": 0.64, "+1": 1.17, "0": 1.75, "−1": 4.14, "−2": 6.99}}, "rev-vdW-DF2": {"program": "VASP, shifted towards our DFT code", "charge": 0, "energy_eV": 2.49}, "agreement": {"on_the_sign": "they agree", "spread_eV": 0.74, "spread_as_percent_of_the_mean_size": 34}}, "explaining_quantities": {"about": "These are for the first supercell, and the charges that came out stable, except those whose energy is only an estimate. Each functional relaxes from the last one's structure, and stops once it's predicted to gain under 8 meV more (16 in r²SCAN, after its first step), so distances may be a few hundredths of an Å off its own minimum, or still the last one's. One k-point can split bonds that should be equal, by as much as 6% for a soft centre in a narrow gap, and so a splitting of that size doesn't show a real distortion. A guest's move off its site may be false too. Orbitals are Kohn–Sham ones at the supercell's one k-point, which misses the band edges, and count from that functional's own valence-band top with no correction for the cell's charge, so they aren't transition levels. The nearest atoms needn't all be bonded.", "host_band_edges_on_r²SCAN's_structure_with_the_mean_potentials_aligned": {"r²SCAN": {"valence_band_top_eV": 0.0, "conduction_band_bottom_eV": 2.99}, "HSE06": {"valence_band_top_eV": -0.43, "conduction_band_bottom_eV": 3.45}}, "host_static_permittivity_in_r²SCAN_principal_values": [30.0, 177.4, 177.4], "r²SCAN": {"moments_and_shares": "within VASP's atomic spheres", "nearest_atoms_of_the_replaced_atom_Å": {"O": [2.5, 2.5, 2.5, 2.88, 2.89, 2.89, 2.91, 2.91, 2.91]}, "by_charge": {"+1": {"nearest_atoms_Å": {"O": [1.92, 1.94, 2.04, 2.04], "Zr": [2.99, 3.08], "Pb": [3.01], "Ti": [3.05, 3.06]}, "guest_off_its_site_Å": 1.37, "largest_move_of_a_host_atom_Å": 0.28, "percent_of_the_trapped_carrier_on_the_guest": 62}, "0": {"nearest_atoms_Å": {"O": [2.03, 2.04, 2.04, 2.04], "Pb": [2.87], "Zr": [2.93, 3.01], "Ti": [2.99, 3.0]}, "guest_off_its_site_Å": 1.49, "largest_move_of_a_host_atom_Å": 0.27, "the_cell's_moment_μB": 0, "highest_filled_orbital": {"eV": 0.18, "percent_on_the_guest": 44}, "lowest_empty_orbital": {"eV": 2.58, "percent_on_the_guest": 54}}, "-1": {"nearest_atoms_Å": {"O": [2.18, 2.18, 2.23, 2.23], "Zr": [2.91, 2.96], "Pb": [2.92], "Ti": [2.93, 2.97]}, "guest_off_its_site_Å": 1.43, "largest_move_of_a_host_atom_Å": 0.3, "the_cell's_moment_μB": 1, "moment_on_the_guest_μB": 0.69, "highest_filled_orbital": {"eV": 1.32, "percent_on_the_guest": 57}, "lowest_empty_orbital": {"eV": 2.69, "percent_on_the_guest": 61}}, "-2": {"nearest_atoms_Å": {"O": [2.08, 2.12, 2.39, 2.79], "Pb": [2.85], "Zr": [2.85, 2.92], "Ti": [2.86, 2.92]}, "guest_off_its_site_Å": 1.43, "largest_move_of_a_host_atom_Å": 0.56, "the_cell's_moment_μB": 0, "highest_filled_orbital": {"eV": 1.42, "percent_on_the_guest": 61}, "lowest_empty_orbital": {"eV": 3.06, "percent_on_the_guest": 1}}}}, "HSE06": {"moments_and_shares": "Hirshfeld's and Voronoi's, in our DFT code", "nearest_atoms_of_the_replaced_atom_Å": {"O": [2.47, 2.47, 2.48, 2.89, 2.9, 2.9, 2.92, 2.92, 2.93]}, "by_charge": {"+2": {"nearest_atoms_Å": {"O": [1.99, 1.99, 2.0, 2.0], "Pb": [2.69], "Zr": [2.95, 3.02], "Ti": [3.01, 3.02]}, "guest_off_its_site_Å": 1.95, "largest_move_of_a_host_atom_Å": 0.61, "the_cell's_moment_μB": 0, "highest_filled_orbital": {"eV": -0.27, "percent_on_the_guest": 1}, "lowest_empty_orbital": {"eV": 1.33, "percent_on_the_guest": 23}}, "+1": {"nearest_atoms_Å": {"O": [2.0, 2.0, 2.01, 2.01], "Pb": [2.77], "Zr": [2.94, 3.02], "Ti": [3.0, 3.01]}, "guest_off_its_site_Å": 1.69, "largest_move_of_a_host_atom_Å": 0.29, "the_cell's_moment_μB": 1, "moment_on_the_guest_μB": 0.37, "highest_filled_orbital": {"eV": -0.06, "percent_on_the_guest": 13}, "lowest_empty_orbital": {"eV": 1.09, "percent_on_the_guest": 34}}, "0": {"nearest_atoms_Å": {"O": [2.01, 2.02, 2.02, 2.03], "Pb": [2.87], "Zr": [2.9, 3.03], "Ti": [2.99, 3.0]}, "guest_off_its_site_Å": 1.5, "largest_move_of_a_host_atom_Å": 0.27, "the_cell's_moment_μB": 0, "highest_filled_orbital": {"eV": 0.1, "percent_on_the_guest": 29}, "lowest_empty_orbital": {"eV": 3.77, "percent_on_the_guest": 41}}, "-1": {"nearest_atoms_Å": {"O": [2.2, 2.2, 2.2, 2.21], "Zr": [2.91, 2.97], "Pb": [2.93], "Ti": [2.94, 2.97]}, "guest_off_its_site_Å": 1.42, "largest_move_of_a_host_atom_Å": 0.26, "the_cell's_moment_μB": 1, "moment_on_the_guest_μB": 0.7, "highest_filled_orbital": {"eV": 0.98, "percent_on_the_guest": 46}, "lowest_empty_orbital": {"eV": 3.92, "percent_on_the_guest": 37}}, "-2": {"nearest_atoms_Å": {"O": [2.09, 2.16, 2.4, 2.73], "Pb": [2.85], "Zr": [2.85, 2.93], "Ti": [2.85, 2.93]}, "guest_off_its_site_Å": 1.42, "largest_move_of_a_host_atom_Å": 0.52, "the_cell's_moment_μB": 0, "highest_filled_orbital": {"eV": 1.47, "percent_on_the_guest": 56}, "lowest_empty_orbital": {"eV": 4.05, "percent_on_the_guest": 1}}}}, "DD-RSH-CAM": {"moments_and_shares": "Hirshfeld's and Voronoi's, in our DFT code", "nearest_atoms_of_the_replaced_atom_Å": {"O": [2.44, 2.45, 2.45, 2.89, 2.9, 2.9, 2.92, 2.92, 2.93]}, "by_charge": {"+2": {"nearest_atoms_Å": {"O": [1.98, 1.98, 1.98, 1.99], "Pb": [2.69], "Zr": [2.95, 3.02], "Ti": [3.0, 3.01]}, "guest_off_its_site_Å": 1.96, "largest_move_of_a_host_atom_Å": 0.62, "the_cell's_moment_μB": 0, "highest_filled_orbital": {"eV": -0.27, "percent_on_the_guest": 0}, "lowest_empty_orbital": {"eV": 1.86, "percent_on_the_guest": 23}}, "+1": {"nearest_atoms_Å": {"O": [1.99, 1.99, 1.99, 2.0], "Pb": [2.76], "Zr": [2.92, 3.04], "Ti": [3.0, 3.01]}, "guest_off_its_site_Å": 1.7, "largest_move_of_a_host_atom_Å": 0.28, "the_cell's_moment_μB": 1, "moment_on_the_guest_μB": 0.41, "highest_filled_orbital": {"eV": -0.1, "percent_on_the_guest": 10}, "lowest_empty_orbital": {"eV": 1.68, "percent_on_the_guest": 36}}, "0": {"nearest_atoms_Å": {"O": [2.01, 2.02, 2.02, 2.02], "Pb": [2.9], "Zr": [2.92, 3.03], "Ti": [2.99, 3.0]}, "guest_off_its_site_Å": 1.49, "largest_move_of_a_host_atom_Å": 0.25, "the_cell's_moment_μB": 0, "highest_filled_orbital": {"eV": 0.06, "percent_on_the_guest": 23}, "lowest_empty_orbital": {"eV": 4.51, "percent_on_the_guest": 37}}, "-1": {"nearest_atoms_Å": {"O": [2.2, 2.2, 2.2, 2.21], "Zr": [2.92, 2.98], "Ti": [2.95, 2.98], "Pb": [2.97]}, "guest_off_its_site_Å": 1.38, "largest_move_of_a_host_atom_Å": 0.27, "the_cell's_moment_μB": 1, "moment_on_the_guest_μB": 0.75, "highest_filled_orbital": {"eV": 0.57, "percent_on_the_guest": 40}, "lowest_empty_orbital": {"eV": 4.71, "percent_on_the_guest": 4}}, "-2": {"nearest_atoms_Å": {"O": [2.15, 2.24, 2.4, 2.62], "Zr": [2.84, 2.95], "Pb": [2.88], "Ti": [2.89, 2.94]}, "guest_off_its_site_Å": 1.37, "largest_move_of_a_host_atom_Å": 0.5, "the_cell's_moment_μB": 0, "highest_filled_orbital": {"eV": 1.51, "percent_on_the_guest": 60}, "lowest_empty_orbital": {"eV": 4.73, "percent_on_the_guest": 1}}}}}, "structure": {"host": {"relaxed_in": "r²SCAN", "relaxed_by": "our DFT code", "cell": {"a": 5.734, "c": 14.243}, "sites": [["Pb", "3a", 0, 0, 0], ["Pb", "3a", 0, 0, 0.4975], ["Zr", "3a", 0, 0, 0.7297], ["Ti", "3a", 0, 0, 0.2297], ["O", "9b", 0.1667, 0.8333, 0.2936], ["O", "9b", 0.1768, 0.8232, 0.7988]], "starting_structure": "a calculated one from the Materials Project"}, "defect_in_r²SCAN": {"supercell_vectors_Å": [[5.734, -6.621, -4.748], [-2.867, 8.276, -4.748], [5.734, 6.621, 4.748]], "the_16_nearest_atoms_from_the_guest_by_charge_Å": {"+1": [["O", 0.25, 1.44, 1.25], ["O", 0.18, -1.7, -0.91], ["O", 1.62, 0.75, -0.98], ["O", -1.21, -0.99, 1.31], ["Zr", 1.88, -1.03, -2.08], ["Pb", 1.96, -1.18, 1.95], ["Ti", -1.17, -2.78, 0.43], ["Ti", 1.87, 2.39, 0.38], ["Zr", -1.13, 0.62, 2.8], ["O", 0.47, 3.19, -0.95], ["O", -2.53, -2.08, -0.92], ["O", 0.35, -0.18, -3.41], ["O", -2.7, 1.51, 1.59], ["O", 0.36, -3.44, 1.38], ["O", 3.13, 1.5, 1.44], ["O", 0.46, -0.25, 3.77]], "0": [["O", 0.17, 1.6, 1.24], ["O", 0.1, -1.74, -1.05], ["O", -1.29, -0.96, 1.25], ["O", 1.56, 0.8, -1.05], ["Pb", 1.88, -1.12, 1.86], ["Zr", 1.76, -0.99, -2.12], ["Ti", 1.72, 2.42, 0.33], ["Ti", -1.24, -2.71, 0.33], ["Zr", -1.18, 0.69, 2.68], ["O", 0.38, 3.23, -1.04], ["O", -2.62, -2.01, -1.0], ["O", 0.26, -0.12, -3.49], ["O", -2.77, 1.58, 1.5], ["O", 0.28, -3.4, 1.31], ["O", 3.06, 1.53, 1.34], ["O", 0.37, -0.21, 3.7]], "-1": [["O", -1.3, -1.07, 1.39], ["O", 1.71, 0.82, -1.08], ["O", 0.25, 1.74, 1.37], ["O", 0.22, -1.96, -1.05], ["Zr", 1.77, -0.99, -2.09], ["Pb", 2.0, -1.13, 1.8], ["Ti", -1.11, -2.69, 0.34], ["Zr", -1.06, 0.69, 2.67], ["Ti", 1.76, 2.38, 0.34], ["O", -2.53, -1.94, -1.01], ["O", 0.51, 3.26, -1.03], ["O", -2.76, 1.46, 1.49], ["O", 0.27, -0.21, -3.46], ["O", 3.08, 1.46, 1.33], ["O", 0.42, -0.2, 3.73], ["O", 0.23, -3.5, 1.35]], "-2": [["O", -1.27, -1.09, 1.23], ["O", 1.63, 0.74, -1.13], ["O", 0.31, 1.88, 1.45], ["O", 0.32, -2.43, -1.35], ["Pb", 1.99, -1.19, 1.66], ["Zr", -1.03, 0.66, 2.58], ["Ti", -1.03, -2.67, 0.15], ["Ti", 1.74, 2.33, 0.27], ["Zr", 1.69, -1.07, -2.13], ["O", -2.45, -1.98, -1.15], ["O", -2.71, 1.44, 1.37], ["O", 0.5, 3.19, -1.1], ["O", 0.25, -0.3, -3.55], ["O", 3.11, 1.43, 1.22], ["O", 0.43, -0.25, 3.62], ["O", 0.28, -3.54, 1.22]]}}}, "notes": {"on all the methods": ["Charges from +2 to −2 were calculated, in a supercell of 60 atoms whose images lie 10.0 Å apart. There, at one mean-value k-point, away from Γ, VASP relaxed 129 defect structures with PBEsol, and then, with r²SCAN, the best at each charge that the defect held. A relaxation stops, often at its first step in the second functional, once it is predicted to gain under 4 meV more in the first or 8 meV in the second (16 after its first step), and that gain is counted. One that runs out of steps may have up to 50 meV left. The size correction (after Kumagai and Oba) uses a static permittivity of 30 to 177 by axis. Of the structures in PBEsol, 60 began from random distortions on the reported site, at charges of +2, +1, 0, −1 and −2, and two of these came to no usable end. Where PBEsol left other forms near the best there, the lowest few were relaxed in r²SCAN too. Last, eight in PBEsol began from the best structure of a nearby charge, which led to a lower state at a charge of +2. That stage, with its finds carried to nearby charges, lowered the first supercell's own state by 0.37 eV at +2. Each of two sites of Pb had its own search through the charges. The numbers here are for the site Pb2, on which the defect costs least in r²SCAN, to within 0.1 eV, in mid-gap.", "The levels on the other site are only for information, and are from r²SCAN's energies in the first supercell, counted from HSE06's valence-band top. On Pb1 it costs 0.01 eV more in mid-gap, and has (+3/+2) at 0.44 eV; (+2/+1) unsettled at 0.54 eV; (+1/0) at 0.81 eV; (0/−1) at 2.38 eV; (−1/−2) at 2.56 eV, though that isn't settled. On Pb1 the levels aren't settled, since at a charge of +4 a rearrangement reached the far half of the cell. Started from the same rearrangement, the perfect supercell gains nothing that matters in PBEsol, so the rearrangement is the defect's own, and reaches too far for this cell. So a lower state on another site may have been missed.", "An electron that might trap itself beside it wasn't sought.", "Only the nearest neighbours are listed, so longer bonds may be left out.", "An element's sites are numbered in the order in which the structure lists them.", "Every value leaves out spin–orbit coupling, which in r²SCAN narrows the host's gap by 0.03 eV (1%).", "The host was relaxed with its symmetry kept. On a coarser k-mesh that both codes took, VASP's gap with the supercell's PAW files differs from our DFT code's in HSE06 by −0.056 eV (−1.4%), and in DD-RSH-CAM by +0.013 eV (+0.3%). The conduction-band bottom is set by our DFT code's gap, so depths below it from VASP's cells would change by as much against VASP's own.", "DD-RSH-CAM's share of exact exchange comes from the electronic permittivity in r²SCAN, and wasn't made self-consistent. Fitted to the screening in the random-phase approximation on r²SCAN's bands, its inverse range is 1.40 Å⁻¹.", "The search can still miss a lower structure. In 91 settled defects of a random sample, twelve further random starting structures at each charge that they held lowered the least energy at some Fermi level by over 0.1 eV in 11, in r²SCAN's first supercell. The median of those falls was 0.4 eV (17% of the gap), and the largest 1.9 eV. Counting unstable charges too, 27 of 424 states fell by over 0.1 eV. This record's values include no such further random structures.", "At a charge of +2, the search's last stage replaced its earlier state, for a gain of under 0.5 eV. That earlier state could still be the lower in a larger supercell or a hybrid.", "To scale any error here, 0.1 eV is 2.6% of this crystal's gap in HSE06. The tests and other runs of ours that the methods' notes cite mostly used earlier builds of the programs."], "on r²SCAN": ["Aligned by the mean electrostatic potential, HSE06's valence-band top lies 0.43 eV below r²SCAN's, and its conduction-band bottom 0.46 eV above r²SCAN's, whose gap is 2.99 eV with the supercell's settings. Unless it is said below, a deep level stays put while those edges move, so its depth changes by that edge's shift.", "With r²SCAN, VASP also relaxed the states that are stable or nearly so in a larger supercell, of 130 atoms whose images lie 12.8 Å apart, and corrected them likewise. That changed their energies by +0.04 eV at +2, +0.04 eV at +1, −0.04 eV at +1 with the hole trapped, −0.02 eV at 0, −0.02 eV at −1 and +0.01 eV at −2. The results include those changes, while the structures and the relaxation that follows a capture are the first cell's. Any other charge takes the change of the nearest one that was repeated without a trapped carrier. Counting from the valence-band top, the first cell alone gave (+2/+1) unsettled at 0.55 eV; (+1/0) at 0.76 eV; (0/−1) at 2.40 eV; (−1/−2) at 2.53 eV.", "At the level (+1/0) the hole is localised on a single Pd (one with 4 O neighbours). Its energy is taken from the orbital that it empties, in the distorted cell with that orbital filled, since r²SCAN would spread it out, and moves with the valence-band top from r²SCAN to HSE06.", "At a charge of 0, it has 4 O at 2.04 Å, where Pb had 9 O at 2.48 to 2.90 Å (of which 5 O are now 3.42 to 4.33 Å away), and lies 1.5 Å off the site. At a charge of −1, with one unpaired electron and 66% of the atoms' spin on one Pd, it has 4 O at 2.18 to 2.23 Å, where Pb had 9 O at 2.48 to 2.90 Å (of which 5 O are now 3.34 to 4.33 Å away), and lies 1.4 Å off the site. At a charge of −2, it has 4 O at 2.08 to 2.79 Å, where Pb had 9 O at 2.48 to 2.90 Å (of which 5 O are now 3.36 to 4.32 Å away), and lies 1.4 Å off the site. At a charge of +1 the defect has the localised hole. 62% of its orbital is on one Pd, with 28% in all on two O nearby. The Pd's 4 bonds to O, of 2.04 Å, shorten by between 0.00 and 0.11 Å.", "These energies put the crystal 31 meV per atom above its competing phases of other formulas, so it is taken as level with them, which narrows the chemical potentials' range or fixes them.", "At a charge of −1 the defect can capture a hole from the valence-band top, which frees 2.40 eV. The atoms then move, by 7.6 amu^½ Å in mass-weighted distance, and give 1.22 eV to phonons, so the emission peaks at 1.18 eV. Of that relaxation, 0.29 eV is the correction for the cell's size, mostly for the ions' polarisation beyond it. The motion and its forces are only those within the cell. By the forces that set off that motion, the phonons' mean energy is 49 meV. That makes the band 0.58 eV wide at half its height in the cold, and 0.67 eV at 300 K. The two states' parabolas cross 0.28 eV up, which is the classical barrier to capture without light. Any error in HSE06's gap passes into these energies. Stiff modes rule the phonons' mean energy, and far softer ones the atoms' motion, so that Huang–Rhys factor can't be trusted. This isn't the light of a transition within Pd's own d or f shells, which wasn't calculated. In our tests of an earlier version of this method in GaN, emission peaks were 0.15 to 0.9 eV too low, or 4 to 26% of its gap.", "At a charge of +2 at least one starting structure didn't settle, or moved atoms too far out for this cell, and is left out. Where Pd has a partly filled d or f shell, its levels are less sure, since r²SCAN misplaces such a shell.", "These further numbers aren't settled. A state at a charge of +2 isn't counted, since this method can't put a further, loosely held hole on the same footing as the trapped first one. If it is counted, then by r²SCAN's own states, at +2, +1, 0, −1 and −2, without the trapped one, (+2/0) lies 0.63 eV above the valence-band top.", "O₂ is taken as no richer than at 1000 K and 1 bar, and all else is at 0 K. With the Fermi level less than 0.83 eV below the conduction-band bottom its energy is below zero, so it would form until it had pushed the Fermi level back.", "The charge −1 is stable by only 0.08 eV, which is within this method's error, so it may not be stable at all. In such a compound of Pb and Ti, HSE06's gap may be too wide as well as too narrow, and the levels' depths err with it. The edges' error also passes into the formation energies of charged states, and of those with a shallow or localised carrier.", "The chemical potentials rest on energies at 0 K in r²SCAN, by our DFT code, of the elements, the host and any competing phases, each relaxed within its symmetry and searched for lower magnetic states in small cells. Those phases were picked from lists of known and predicted crystals by earlier calculations and learned potentials' estimates, so one may have been missed. Unmeasured cells that seem to be only the host with a little of the guest weren't counted.", "The formation energy depends only on the difference between the two chemical potentials, and other pairs may give the same."], "on HSE06": ["Our DFT code then relaxed the perfect cell and seven of the defect's structures in HSE06, on the same lattice. The perfect cell's atoms moved by up to 0.04 Å, which gained 0.07 eV, and the defect's structures were given the same moves beforehand. The valence-band top and the gap of 3.92 eV are HSE06's by our DFT code for the crystal's own cell, whose atoms were relaxed likewise, but on a k-mesh and with its symmetry kept. That widened the gap by 0.04 eV.", "At each structure's end our DFT code searched for a lower electronic state, with the net spin free. The atoms were held in that search, so it can miss a state that is lower only once they have moved. For the states that count it found none more than 0.03 eV lower.", "At a charge of +2 the defect was also relaxed from the structure and spin that it has in DD-RSH-CAM, which gave the state that counts, whose gain on relaxing is from there.", "With r²SCAN, VASP also relaxed the states that are stable or nearly so in a larger supercell, of 130 atoms whose images lie 12.8 Å apart, and corrected them likewise. That changed their energies by +0.04 eV at +2, −0.04 eV at +1, −0.02 eV at 0, −0.02 eV at −1 and +0.01 eV at −2. HSE06 wasn't run in that cell, and its energies at those charges are given the same changes. Any other charge takes the change of the nearest one that was repeated without a trapped carrier. Where its own hole is spread and not trapped, that state takes the change of the one without it.", "As the Fermi level rises through the gap, the defect's charge goes from +2 to +1, then 0, then −1, then −2. (+2/+1) lies 0.54 eV above the valence-band top and 3.38 eV below the conduction-band bottom. (+1/0) lies 0.58 eV above the valence-band top and 3.34 eV below the conduction-band bottom. (0/−1) lies 2.39 eV above the valence-band top and 1.53 eV below the conduction-band bottom. (−1/−2) lies 2.85 eV above the valence-band top and 1.07 eV below the conduction-band bottom.", "Counting from the valence-band top, the study from r²SCAN's energies, in HSE06's gap of 3.88 eV on r²SCAN's structure, has (+1/0) at 0.79 eV; (0/−1) at 2.40 eV; (−1/−2) at 2.56 eV. That study's energy at a charge of +1 isn't plain r²SCAN's, whose self-interaction tends to spread a carrier. The trapped hole's energy is taken from its orbital, as calculated in the same structure without that carrier.", "At a charge of 0, it has 4 O at 2.02 Å, where Pb had 9 O at 2.44 to 2.92 Å (of which 5 O are now 3.43 to 4.37 Å away), and lies 1.5 Å off the site. At a charge of +1, with one unpaired electron and 56% of the atoms' spin on one Pd and one Pb, it has 4 O at 2.00 Å, where Pb had 9 O at 2.44 to 2.92 Å (of which 5 O are now 3.49 to 4.53 Å away), and lies 1.7 Å off the site. At a charge of −1, with one unpaired electron and 67% of the atoms' spin on one Pd, it has 4 O at 2.20 Å, where Pb had 9 O at 2.44 to 2.92 Å (of which 5 O are now 3.36 to 4.28 Å away), and lies 1.4 Å off the site. At a charge of +2, it has 4 O at 1.99 Å, where Pb had 9 O at 2.44 to 2.92 Å (of which 5 O are now 3.57 to 4.78 Å away), and lies 1.9 Å off the site. At a charge of −2, it has 4 O at 2.09 to 2.73 Å, where Pb had 9 O at 2.44 to 2.92 Å (of which 5 O are now 3.35 to 4.31 Å away), and lies 1.4 Å off the site.", "The defect's own relaxation in HSE06 gained 0.05 eV at +2, 0.08 eV at +1, 0.05 eV at 0, 0.09 eV at −1 and 0.07 eV at −2. With self-interaction taken out, the study in r²SCAN traps a hole 0.79 eV from the valence-band top, at a charge of +1. Methods can differ by half an eV or more on such a carrier, even on one structure.", "At a charge of −1 the defect can capture a hole from the valence-band top, which frees 2.39 eV. The atoms then move, by 7.4 amu^½ Å in mass-weighted distance, and give 1.40 eV to phonons, so the emission peaks at 0.99 eV. Of that relaxation, 0.31 eV is the correction for the cell's size, mostly for the ions' polarisation beyond it. The motion and its forces are only those within the cell. By the forces that set off that motion, the phonons' mean energy is 52 meV. That makes the band 0.64 eV wide at half its height in the cold, and 0.73 eV at 300 K. The two states' parabolas cross 0.17 eV up, which is the classical barrier to capture without light. Any error in HSE06's gap passes into these energies. Stiff modes rule the phonons' mean energy, and far softer ones the atoms' motion, so that Huang–Rhys factor can't be trusted. This isn't the light of a transition within Pd's own d or f shells, which wasn't calculated. This hybrid's light, as it's calculated here, wasn't checked against measurement.", "At a charge of +2 at least one starting structure didn't settle, or moved atoms too far out for this cell, and is left out. Where Pd has a partly filled d or f shell, its levels are less sure, since its starting structures and spins come from semilocal functionals, and a hybrid too can misplace such a shell.", "The charge +1 is stable by only 0.02 eV, which is within this method's error, so it may not be stable at all. In such a compound of Pb and Ti, HSE06's gap may be too wide as well as too narrow, and the levels' depths err with it."], "on DD-RSH-CAM": ["Our DFT code then relaxed the perfect cell and seven of the defect's structures in DD-RSH-CAM, on the same lattice. The perfect cell's atoms moved by up to 0.06 Å, which gained 0.17 eV, and the defect's structures were given the same moves beforehand. The valence-band top and the gap of 4.42 eV are DD-RSH-CAM's by our DFT code for the crystal's own cell, whose atoms were relaxed likewise, but on a k-mesh and with its symmetry kept. That widened the gap by 0.05 eV. DD-RSH-CAM's share of exact exchange falls from 100% at short range to 16% at long range, which is the inverse of the crystal's electronic permittivity, and is half way between at 0.3 Å. Where a band edge is made of d levels whose shell isn't full, DD-RSH-CAM's gap can be far too wide: by 1 to 3 eV in the monoxides from MnO to NiO (Liu et al., 2020, J. Phys.: Condens. Matter 32, 015502). In our tests it is 0.7 eV too wide in TiO₂, whose shell is empty, and in LiCoO₂, whose cobalt has no moment, it is 6.5 eV where HSE06 gives 4.2.", "At each structure's end our DFT code searched for a lower electronic state, with the net spin free. The atoms were held in that search, so it can miss a state that is lower only once they have moved. For the states that count it found none more than 0.03 eV lower.", "At a charge of +2 the defect was also relaxed from the structure and spin that it has in HSE06, which gave no clearly lower state that it holds tightly.", "With r²SCAN, VASP also relaxed the states that are stable or nearly so in a larger supercell, of 130 atoms whose images lie 12.8 Å apart, and corrected them likewise. That changed their energies by +0.04 eV at +2, −0.04 eV at +1, −0.02 eV at 0, −0.02 eV at −1 and +0.01 eV at −2. DD-RSH-CAM wasn't run in that cell, and its energies at those charges are given the same changes. Any other charge takes the change of the nearest one that was repeated without a trapped carrier. Where its own hole is spread and not trapped, that state takes the change of the one without it.", "As the Fermi level rises through the gap, the defect's charge goes from +2 to +1, then 0, then −1, then −2. (+2/+1) lies 0.78 eV above the valence-band top and 3.64 eV below the conduction-band bottom. (+1/0) lies 0.85 eV above the valence-band top and 3.57 eV below the conduction-band bottom. (0/−1) lies 2.55 eV above the valence-band top and 1.86 eV below the conduction-band bottom. (−1/−2) lies 3.42 eV above the valence-band top and 1.00 eV below the conduction-band bottom.", "Counting from the valence-band top, the study from r²SCAN's energies, in HSE06's gap of 3.9 eV, has (+1/0) at 0.79 eV; (0/−1) at 2.40 eV; (−1/−2) at 2.56 eV. That puts (+1/0) 3.09 eV, (0/−1) 1.48 eV and (−1/−2) 1.31 eV below HSE06's conduction-band bottom. That study's energy at a charge of +1 isn't plain r²SCAN's, whose self-interaction tends to spread a carrier. The trapped hole's energy is taken from its orbital, as calculated in the same structure without that carrier.", "At a charge of 0, it has 4 O at 2.02 Å, where Pb had 9 O at 2.42 to 2.92 Å (of which 5 O are now 3.42 to 4.38 Å away), and lies 1.5 Å off the site. At a charge of +1, with one unpaired electron and 59% of the atoms' spin on one Pd and one Pb, it has 4 O at 1.99 Å, where Pb had 9 O at 2.42 to 2.92 Å (of which 5 O are now 3.50 to 4.57 Å away), and lies 1.7 Å off the site. At a charge of −1, with one unpaired electron and 69% of the atoms' spin on one Pd, it has 4 O at 2.20 Å, where Pb had 9 O at 2.42 to 2.92 Å (of which 5 O are now 3.34 to 4.26 Å away), and lies 1.4 Å off the site. At a charge of +2, it has 4 O at 1.98 Å, where Pb had 9 O at 2.42 to 2.92 Å (of which 5 O are now 3.57 to 4.81 Å away), and lies 2.0 Å off the site. At a charge of −2, it has 4 O at 2.15 to 2.62 Å, where Pb had 9 O at 2.42 to 2.92 Å (of which 5 O are now 3.30 to 4.23 Å away), and lies 1.4 Å off the site.", "The defect's own relaxation in DD-RSH-CAM gained 0.39 eV at +2, 0.18 eV at +1, 0.14 eV at 0, 0.17 eV at −1 and 0.22 eV at −2. With self-interaction taken out, the study in r²SCAN traps a hole 0.79 eV from the valence-band top, at a charge of +1. Methods can differ by half an eV or more on such a carrier, even on one structure.", "At a charge of −1 the defect can capture a hole from the valence-band top, which frees 2.55 eV. The atoms then move, by 7.6 amu^½ Å in mass-weighted distance, and give 1.54 eV to phonons, so the emission peaks at 1.02 eV. Of that relaxation, 0.32 eV is the correction for the cell's size, mostly for the ions' polarisation beyond it. The motion and its forces are only those within the cell. By the forces that set off that motion, the phonons' mean energy is 53 meV. That makes the band 0.67 eV wide at half its height in the cold, and 0.76 eV at 300 K. The two states' parabolas cross 0.17 eV up, which is the classical barrier to capture without light. Any error in DD-RSH-CAM's gap passes into these energies. Stiff modes rule the phonons' mean energy, and far softer ones the atoms' motion, so that Huang–Rhys factor can't be trusted. This isn't the light of a transition within Pd's own d or f shells, which wasn't calculated. This hybrid's light, as it's calculated here, wasn't checked against measurement.", "At a charge of +2 at least one starting structure didn't settle, or moved atoms too far out for this cell, and is left out. Where Pd has a partly filled d or f shell, its levels are less sure, since its starting structures and spins come from semilocal functionals, and a hybrid too can misplace such a shell.", "The charge +1 is stable by only 0.03 eV, which is within this method's error, so it may not be stable at all.", "At a charge of +2 it has moved so far that it is really an interstitial beside a vacancy."]}, "run_times": ["HSE06 single point, with a search for lower states, in our DFT code, 2 runs (60 atoms): 178 to 232 s each on 8 vCPUs (AMD EPYC, Intel Xeon).", "HSE06 relaxation, with a search for lower states, in our DFT code, 9 runs (60 atoms): 218 to 1,848 s each on 8 vCPUs (AMD EPYC, Intel Xeon).", "HSE06 band edges of the host in our DFT code (10 atoms): 26 s on 16 vCPUs (AMD EPYC).", "HSE06 relaxation of the host's own cell in our DFT code (10 atoms): 149 s on 8 vCPUs (Intel Xeon).", "HSE06 band edges of the host in our DFT code (10 atoms): 80 s on 8 vCPUs (Intel Xeon).", "DD-RSH-CAM single point, with a search for lower states, in our DFT code, 2 runs (60 atoms): 334 to 562 s each on 8 vCPUs (AMD EPYC, Intel Xeon).", "DD-RSH-CAM relaxation, with a search for lower states, in our DFT code, 9 runs (60 atoms): 348 to 2,600 s each on 8 vCPUs (AMD EPYC, Intel Xeon).", "DD-RSH-CAM band edges of the host in our DFT code (10 atoms): 46 s on 16 vCPUs (AMD EPYC).", "DD-RSH-CAM relaxation of the host's own cell in our DFT code (10 atoms): 126 s on 8 vCPUs (AMD EPYC).", "DD-RSH-CAM band edges of the host in our DFT code (10 atoms): 94 s on 8 vCPUs (AMD EPYC).", "HSE06 single point of a reference in our DFT code, 2 runs (1 atoms): 18 to 21 s each on 8 vCPUs (AMD EPYC).", "r²SCAN single point, with a search for lower states, in our DFT code, 5 runs (60 atoms): 42 to 129 s each on 8 vCPUs (AMD EPYC, Intel Xeon).", "r²SCAN single point of a reference in our DFT code, 2 runs (1 atoms): 3 to 4 s each on 8 vCPUs (AMD EPYC).", "G₀W₀ of the host in our DFT code (10 atoms): 34 s on 16 vCPUs (Intel Xeon).", "G₀W₀ of a doped supercell in our DFT code, 2 runs (60 atoms): 101 to 102 s each on 16 vCPUs (Intel Xeon)."]}